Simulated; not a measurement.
{"series": "Selective deposition: each inhibitor on Si₀.₅Ge₀.₅(100)-(2×1), with one H on each dimer atom", "what_changes": "the inhibitor", "about": "These values are gathered from the members' own records, and the series may have further members that aren't given here. A pair of members is compared in the methods that have both. The methods disagree on it if two put it in opposite orders, each by more than any stated margin, and it's otherwise too close to tell if one is within that margin. Signs are counted likewise. A percentage is null where the mean size is within the margin. Agreement between methods doesn't show that they're right.", "quantities": [{"quantity": "the whole molecule's adsorption energy, in eV", "methods_and_checks": ["Plane-wave PAW DFT on slabs in the DFT code. Learned potentials proposed the structures, r²SCAN+rVV10 converged them, and any other method is a single point on those. Energies have no zero-point terms. The fastest of the searched reactions is taken for each member, by transition-state theory at 250 °C and 10 Pa, so its sort can change along the series. No rate can exceed the gas's collisions with a site. A star marks what is bound to the surface, and an amorphous face is one small patch, whose sites may not be typical. A product can fall back until its by-product leaves, or until a further step uses it up, which is assumed to take a second. An H atom that splits off an arriving molecule on a metal is assumed not to return. This method's transition states missed our check against measurements: r²SCAN+rVV10 put 18 of 19, mostly of small molecules on silicon and metals, lower against the gas than experiments do, and was off by 0.38 eV on average (76% of their mean size, or 3.7 decades in a rate at 250 °C), and rev-vdW-DF2 by 0.30 eV (59%). A second check judged r²SCAN+rVV10's mean errors by pass marks that we fixed beforehand. Its measurements are mostly of small molecules, and its desorptions mostly of weakly bound ones, near 200 K. The 55 free-energy barriers to desorption from metals were 22% off, mostly too high, which passes, but is no better than guessing one value for all (rev-vdW-DF2 was 30% off, mostly too low, and misses). Without Au and Ag r²SCAN+rVV10's error is 32%, which would miss. The 31 on bare oxides and graphite were 18% off, which passes (rev-vdW-DF2 was 29% off, and misses). The 20 prefactors of desorption were 1.5 decades off, mostly too high, which only just passes, but is no better than guessing one value for all. The 16 free-energy barriers to a first reaction on metals were 26% off, mostly too low, which misses (rev-vdW-DF2 was 26% off, mostly too low, and misses). The 14 free-energy barriers to a layer's decomposition on metals were 51% off, mostly too high, which misses, and is no better than guessing one value for all (rev-vdW-DF2 was 50% off, and misses). The worst was four times too high, in a perfect layer that left its fragments no free site, and 3 more layers gave no value. The 10 chances that a precursor reacts at a collision were 4.2 decades off, too high in 8, which misses, and is no better than guessing one value for all (rev-vdW-DF2 was 4.0 decades off, too high in 8, and misses). About half of those references are our estimates from the dose that saturates a face, whereas the calculation is for its best site. The 12 chances that H₂ or CH₄ reacts at a collision with a metal were 1.6 decades off, too high in 12, which passes (rev-vdW-DF2 was 1.0 decades off, too high in 10, and passes). The 43 full layers' densities were 27% off, which misses. On metals the outcome was right for 42 of 43 molecules that react on heating, and 18 of 27 that leave whole, which misses. Another 5 of its slowest cases hadn't ended. No rate was checked for a precursor of Mo, Ru or Hf, on a native oxide, or for any precursor on a layer. These are calculated steps on ideal slabs, and no forecast of whether or where a film grows, even where the methods agree. A rule that we built on such steps called 22 of 50 published cases of selective deposition rightly (44%), where always saying “no selectivity” gets 25. Our H-terminated SiGe(100) is taken to keep all its H, but a dimer's loss of H₂ costs only 1.7 eV on average in r²SCAN+rVV10. So a hot face has some bare dimers, whose reactions are left out, and can outweigh those that are given."], "members": [{"member": "BuSH [butanethiol]", "r²SCAN+rVV10": -0.39, "rev-vdW-DF2": -0.38, "optB88-vdW": -0.51, "HSE06-D3(BJ)": -0.5, "ωB97M-V": -0.49}, {"member": "SiMe₃(NMe₂) [(dimethylamino)trimethylsilane]", "r²SCAN+rVV10": -0.46, "rev-vdW-DF2": -0.46, "optB88-vdW": -0.62, "HSE06-D3(BJ)": -0.59, "ωB97M-V": -0.54}, {"member": "aniline", "r²SCAN+rVV10": -0.4, "rev-vdW-DF2": -0.39, "optB88-vdW": -0.51, "HSE06-D3(BJ)": -0.51, "ωB97M-V": -0.49}], "agreement": {"margin": 0.03, "all methods": {"on_each_member's_sign": {"agree": 3, "disagree": 0}, "on_each_pair's_order": {"agree": 2, "disagree": 0, "too_close_to_tell": 1}}, "rev-vdW-DF2 against r²SCAN+rVV10": {"on_each_member's_sign": {"agree": 3, "disagree": 0}, "on_each_pair's_order": {"agree": 2, "disagree": 0, "too_close_to_tell": 1}, "mean_difference": 0.00667, "mean_absolute_difference_as_percent_of_the_mean_size": 1.6, "mean_absolute_difference_in_changes_between_members_as_percent_of_their_mean_size": 14.3}, "optB88-vdW against r²SCAN+rVV10": {"on_each_member's_sign": {"agree": 3, "disagree": 0}, "on_each_pair's_order": {"agree": 2, "disagree": 0, "too_close_to_tell": 1}, "mean_difference": -0.13, "mean_absolute_difference_as_percent_of_the_mean_size": 31.2, "mean_absolute_difference_in_changes_between_members_as_percent_of_their_mean_size": 71.4}, "HSE06-D3(BJ) against r²SCAN+rVV10": {"on_each_member's_sign": {"agree": 3, "disagree": 0}, "on_each_pair's_order": {"agree": 2, "disagree": 0, "too_close_to_tell": 1}, "mean_difference": -0.117, "mean_absolute_difference_as_percent_of_the_mean_size": 28.0, "mean_absolute_difference_in_changes_between_members_as_percent_of_their_mean_size": 28.6}, "ωB97M-V against r²SCAN+rVV10": {"on_each_member's_sign": {"agree": 3, "disagree": 0}, "on_each_pair's_order": {"agree": 2, "disagree": 0, "too_close_to_tell": 1}, "mean_difference": -0.09, "mean_absolute_difference_as_percent_of_the_mean_size": 21.6, "mean_absolute_difference_in_changes_between_members_as_percent_of_their_mean_size": 28.6}}}, {"quantity": "the energy of the fastest reaction's top, from the reactants, in eV", "methods_and_checks": ["Plane-wave PAW DFT on slabs in the DFT code. Learned potentials proposed the structures, r²SCAN+rVV10 converged them, and any other method is a single point on those. Energies have no zero-point terms. The fastest of the searched reactions is taken for each member, by transition-state theory at 250 °C and 10 Pa, so its sort can change along the series. No rate can exceed the gas's collisions with a site. A star marks what is bound to the surface, and an amorphous face is one small patch, whose sites may not be typical. A product can fall back until its by-product leaves, or until a further step uses it up, which is assumed to take a second. An H atom that splits off an arriving molecule on a metal is assumed not to return. This method's transition states missed our check against measurements: r²SCAN+rVV10 put 18 of 19, mostly of small molecules on silicon and metals, lower against the gas than experiments do, and was off by 0.38 eV on average (76% of their mean size, or 3.7 decades in a rate at 250 °C), and rev-vdW-DF2 by 0.30 eV (59%). A second check judged r²SCAN+rVV10's mean errors by pass marks that we fixed beforehand. Its measurements are mostly of small molecules, and its desorptions mostly of weakly bound ones, near 200 K. The 55 free-energy barriers to desorption from metals were 22% off, mostly too high, which passes, but is no better than guessing one value for all (rev-vdW-DF2 was 30% off, mostly too low, and misses). Without Au and Ag r²SCAN+rVV10's error is 32%, which would miss. The 31 on bare oxides and graphite were 18% off, which passes (rev-vdW-DF2 was 29% off, and misses). The 20 prefactors of desorption were 1.5 decades off, mostly too high, which only just passes, but is no better than guessing one value for all. The 16 free-energy barriers to a first reaction on metals were 26% off, mostly too low, which misses (rev-vdW-DF2 was 26% off, mostly too low, and misses). The 14 free-energy barriers to a layer's decomposition on metals were 51% off, mostly too high, which misses, and is no better than guessing one value for all (rev-vdW-DF2 was 50% off, and misses). The worst was four times too high, in a perfect layer that left its fragments no free site, and 3 more layers gave no value. The 10 chances that a precursor reacts at a collision were 4.2 decades off, too high in 8, which misses, and is no better than guessing one value for all (rev-vdW-DF2 was 4.0 decades off, too high in 8, and misses). About half of those references are our estimates from the dose that saturates a face, whereas the calculation is for its best site. The 12 chances that H₂ or CH₄ reacts at a collision with a metal were 1.6 decades off, too high in 12, which passes (rev-vdW-DF2 was 1.0 decades off, too high in 10, and passes). The 43 full layers' densities were 27% off, which misses. On metals the outcome was right for 42 of 43 molecules that react on heating, and 18 of 27 that leave whole, which misses. Another 5 of its slowest cases hadn't ended. No rate was checked for a precursor of Mo, Ru or Hf, on a native oxide, or for any precursor on a layer. These are calculated steps on ideal slabs, and no forecast of whether or where a film grows, even where the methods agree. A rule that we built on such steps called 22 of 50 published cases of selective deposition rightly (44%), where always saying “no selectivity” gets 25. Our H-terminated SiGe(100) is taken to keep all its H, but a dimer's loss of H₂ costs only 1.7 eV on average in r²SCAN+rVV10. So a hot face has some bare dimers, whose reactions are left out, and can outweigh those that are given."], "members": [{"member": "BuSH [butanethiol]", "note": "BuSH → SBu* + H*, by S–H scission, opening one of the face's Si–Ge bonds. A stretch of its way has no located saddle, and a higher one may lie there. One of its bonds parts where no saddle was located, so its saddle is that of another stage.", "r²SCAN+rVV10": 0.76, "rev-vdW-DF2": 0.64, "optB88-vdW": 0.52, "HSE06-D3(BJ)": 0.66, "ωB97M-V": 0.8}, {"member": "SiMe₃(NMe₂) [(dimethylamino)trimethylsilane]", "note": "Ge–H* + SiMe₃(NMe₂) → Ge–SiMe₃* + HNMe₂.", "r²SCAN+rVV10": 0.43, "rev-vdW-DF2": 0.35, "optB88-vdW": 0.23, "HSE06-D3(BJ)": 0.25, "ωB97M-V": 0.46}, {"member": "aniline", "note": "aniline → NHPh* + H*, by N–H scission, opening one of the face's Si–Ge bonds.", "r²SCAN+rVV10": 0.5, "rev-vdW-DF2": 0.45, "optB88-vdW": 0.33, "HSE06-D3(BJ)": 0.39, "ωB97M-V": 0.43}], "agreement": {"margin": 0.03, "all methods": {"on_each_member's_sign": {"agree": 3, "disagree": 0}, "on_each_pair's_order": {"agree": 2, "disagree": 0, "too_close_to_tell": 1}}, "rev-vdW-DF2 against r²SCAN+rVV10": {"on_each_member's_sign": {"agree": 3, "disagree": 0}, "on_each_pair's_order": {"agree": 3, "disagree": 0}, "mean_difference": -0.0833, "mean_absolute_difference_as_percent_of_the_mean_size": 14.8, "mean_absolute_difference_in_changes_between_members_as_percent_of_their_mean_size": 21.2}, "optB88-vdW against r²SCAN+rVV10": {"on_each_member's_sign": {"agree": 3, "disagree": 0}, "on_each_pair's_order": {"agree": 3, "disagree": 0}, "mean_difference": -0.203, "mean_absolute_difference_as_percent_of_the_mean_size": 36.1, "mean_absolute_difference_in_changes_between_members_as_percent_of_their_mean_size": 21.2}, "HSE06-D3(BJ) against r²SCAN+rVV10": {"on_each_member's_sign": {"agree": 3, "disagree": 0}, "on_each_pair's_order": {"agree": 3, "disagree": 0}, "mean_difference": -0.13, "mean_absolute_difference_as_percent_of_the_mean_size": 23.1, "mean_absolute_difference_in_changes_between_members_as_percent_of_their_mean_size": 24.2}, "ωB97M-V against r²SCAN+rVV10": {"on_each_member's_sign": {"agree": 3, "disagree": 0}, "on_each_pair's_order": {"agree": 2, "disagree": 0, "too_close_to_tell": 1}, "mean_difference": 0.0, "mean_absolute_difference_as_percent_of_the_mean_size": 8.3, "mean_absolute_difference_in_changes_between_members_as_percent_of_their_mean_size": 33.3}}}, {"quantity": "the fastest reaction's barrier from the bound molecule, in eV", "methods_and_checks": ["Plane-wave PAW DFT on slabs in the DFT code. Learned potentials proposed the structures, r²SCAN+rVV10 converged them, and any other method is a single point on those. Energies have no zero-point terms. The fastest of the searched reactions is taken for each member, by transition-state theory at 250 °C and 10 Pa, so its sort can change along the series. No rate can exceed the gas's collisions with a site. A star marks what is bound to the surface, and an amorphous face is one small patch, whose sites may not be typical. A product can fall back until its by-product leaves, or until a further step uses it up, which is assumed to take a second. An H atom that splits off an arriving molecule on a metal is assumed not to return. This method's transition states missed our check against measurements: r²SCAN+rVV10 put 18 of 19, mostly of small molecules on silicon and metals, lower against the gas than experiments do, and was off by 0.38 eV on average (76% of their mean size, or 3.7 decades in a rate at 250 °C), and rev-vdW-DF2 by 0.30 eV (59%). A second check judged r²SCAN+rVV10's mean errors by pass marks that we fixed beforehand. Its measurements are mostly of small molecules, and its desorptions mostly of weakly bound ones, near 200 K. The 55 free-energy barriers to desorption from metals were 22% off, mostly too high, which passes, but is no better than guessing one value for all (rev-vdW-DF2 was 30% off, mostly too low, and misses). Without Au and Ag r²SCAN+rVV10's error is 32%, which would miss. The 31 on bare oxides and graphite were 18% off, which passes (rev-vdW-DF2 was 29% off, and misses). The 20 prefactors of desorption were 1.5 decades off, mostly too high, which only just passes, but is no better than guessing one value for all. The 16 free-energy barriers to a first reaction on metals were 26% off, mostly too low, which misses (rev-vdW-DF2 was 26% off, mostly too low, and misses). The 14 free-energy barriers to a layer's decomposition on metals were 51% off, mostly too high, which misses, and is no better than guessing one value for all (rev-vdW-DF2 was 50% off, and misses). The worst was four times too high, in a perfect layer that left its fragments no free site, and 3 more layers gave no value. The 10 chances that a precursor reacts at a collision were 4.2 decades off, too high in 8, which misses, and is no better than guessing one value for all (rev-vdW-DF2 was 4.0 decades off, too high in 8, and misses). About half of those references are our estimates from the dose that saturates a face, whereas the calculation is for its best site. The 12 chances that H₂ or CH₄ reacts at a collision with a metal were 1.6 decades off, too high in 12, which passes (rev-vdW-DF2 was 1.0 decades off, too high in 10, and passes). The 43 full layers' densities were 27% off, which misses. On metals the outcome was right for 42 of 43 molecules that react on heating, and 18 of 27 that leave whole, which misses. Another 5 of its slowest cases hadn't ended. No rate was checked for a precursor of Mo, Ru or Hf, on a native oxide, or for any precursor on a layer. These are calculated steps on ideal slabs, and no forecast of whether or where a film grows, even where the methods agree. A rule that we built on such steps called 22 of 50 published cases of selective deposition rightly (44%), where always saying “no selectivity” gets 25. Our H-terminated SiGe(100) is taken to keep all its H, but a dimer's loss of H₂ costs only 1.7 eV on average in r²SCAN+rVV10. So a hot face has some bare dimers, whose reactions are left out, and can outweigh those that are given."], "members": [{"member": "BuSH [butanethiol]", "note": "BuSH → SBu* + H*, by S–H scission, opening one of the face's Si–Ge bonds. A stretch of its way has no located saddle, and a higher one may lie there. One of its bonds parts where no saddle was located, so its saddle is that of another stage.", "r²SCAN+rVV10": 1.16, "rev-vdW-DF2": 1.02, "optB88-vdW": 1.03, "HSE06-D3(BJ)": 1.15, "ωB97M-V": 1.28}, {"member": "SiMe₃(NMe₂) [(dimethylamino)trimethylsilane]", "note": "Ge–H* + SiMe₃(NMe₂) → Ge–SiMe₃* + HNMe₂.", "r²SCAN+rVV10": 0.9, "rev-vdW-DF2": 0.81, "optB88-vdW": 0.85, "HSE06-D3(BJ)": 0.84, "ωB97M-V": 1.0}, {"member": "aniline", "note": "aniline → NHPh* + H*, by N–H scission, opening one of the face's Si–Ge bonds.", "r²SCAN+rVV10": 0.9, "rev-vdW-DF2": 0.84, "optB88-vdW": 0.84, "HSE06-D3(BJ)": 0.9, "ωB97M-V": 0.92}], "agreement": {"margin": 0.03, "all methods": {"on_each_member's_sign": {"agree": 3, "disagree": 0}, "on_each_pair's_order": {"agree": 2, "disagree": 1}}, "rev-vdW-DF2 against r²SCAN+rVV10": {"on_each_member's_sign": {"agree": 3, "disagree": 0}, "on_each_pair's_order": {"agree": 2, "disagree": 0, "too_close_to_tell": 1}, "mean_difference": -0.0967, "mean_absolute_difference_as_percent_of_the_mean_size": 9.8, "mean_absolute_difference_in_changes_between_members_as_percent_of_their_mean_size": 30.8}, "optB88-vdW against r²SCAN+rVV10": {"on_each_member's_sign": {"agree": 3, "disagree": 0}, "on_each_pair's_order": {"agree": 2, "disagree": 0, "too_close_to_tell": 1}, "mean_difference": -0.08, "mean_absolute_difference_as_percent_of_the_mean_size": 8.1, "mean_absolute_difference_in_changes_between_members_as_percent_of_their_mean_size": 30.8}, "HSE06-D3(BJ) against r²SCAN+rVV10": {"on_each_member's_sign": {"agree": 3, "disagree": 0}, "on_each_pair's_order": {"agree": 2, "disagree": 0, "too_close_to_tell": 1}, "mean_difference": -0.0233, "mean_absolute_difference_as_percent_of_the_mean_size": 2.4, "mean_absolute_difference_in_changes_between_members_as_percent_of_their_mean_size": 23.1}, "ωB97M-V against r²SCAN+rVV10": {"on_each_member's_sign": {"agree": 3, "disagree": 0}, "on_each_pair's_order": {"agree": 2, "disagree": 0, "too_close_to_tell": 1}, "mean_difference": 0.08, "mean_absolute_difference_as_percent_of_the_mean_size": 8.1, "mean_absolute_difference_in_changes_between_members_as_percent_of_their_mean_size": 38.5}}}, {"quantity": "the fastest reaction's effective free-energy barrier G at 250 °C and 10 Pa, in eV, such that its rate for a site is (kT/h) exp(−G/kT)", "methods_and_checks": ["Plane-wave PAW DFT on slabs in the DFT code. Learned potentials proposed the structures, r²SCAN+rVV10 converged them, and any other method is a single point on those. Energies have no zero-point terms. The fastest of the searched reactions is taken for each member, by transition-state theory at 250 °C and 10 Pa, so its sort can change along the series. No rate can exceed the gas's collisions with a site. A star marks what is bound to the surface, and an amorphous face is one small patch, whose sites may not be typical. A product can fall back until its by-product leaves, or until a further step uses it up, which is assumed to take a second. An H atom that splits off an arriving molecule on a metal is assumed not to return. This method's transition states missed our check against measurements: r²SCAN+rVV10 put 18 of 19, mostly of small molecules on silicon and metals, lower against the gas than experiments do, and was off by 0.38 eV on average (76% of their mean size, or 3.7 decades in a rate at 250 °C), and rev-vdW-DF2 by 0.30 eV (59%). A second check judged r²SCAN+rVV10's mean errors by pass marks that we fixed beforehand. Its measurements are mostly of small molecules, and its desorptions mostly of weakly bound ones, near 200 K. The 55 free-energy barriers to desorption from metals were 22% off, mostly too high, which passes, but is no better than guessing one value for all (rev-vdW-DF2 was 30% off, mostly too low, and misses). Without Au and Ag r²SCAN+rVV10's error is 32%, which would miss. The 31 on bare oxides and graphite were 18% off, which passes (rev-vdW-DF2 was 29% off, and misses). The 20 prefactors of desorption were 1.5 decades off, mostly too high, which only just passes, but is no better than guessing one value for all. The 16 free-energy barriers to a first reaction on metals were 26% off, mostly too low, which misses (rev-vdW-DF2 was 26% off, mostly too low, and misses). The 14 free-energy barriers to a layer's decomposition on metals were 51% off, mostly too high, which misses, and is no better than guessing one value for all (rev-vdW-DF2 was 50% off, and misses). The worst was four times too high, in a perfect layer that left its fragments no free site, and 3 more layers gave no value. The 10 chances that a precursor reacts at a collision were 4.2 decades off, too high in 8, which misses, and is no better than guessing one value for all (rev-vdW-DF2 was 4.0 decades off, too high in 8, and misses). About half of those references are our estimates from the dose that saturates a face, whereas the calculation is for its best site. The 12 chances that H₂ or CH₄ reacts at a collision with a metal were 1.6 decades off, too high in 12, which passes (rev-vdW-DF2 was 1.0 decades off, too high in 10, and passes). The 43 full layers' densities were 27% off, which misses. On metals the outcome was right for 42 of 43 molecules that react on heating, and 18 of 27 that leave whole, which misses. Another 5 of its slowest cases hadn't ended. No rate was checked for a precursor of Mo, Ru or Hf, on a native oxide, or for any precursor on a layer. These are calculated steps on ideal slabs, and no forecast of whether or where a film grows, even where the methods agree. A rule that we built on such steps called 22 of 50 published cases of selective deposition rightly (44%), where always saying “no selectivity” gets 25. Our H-terminated SiGe(100) is taken to keep all its H, but a dimer's loss of H₂ costs only 1.7 eV on average in r²SCAN+rVV10. So a hot face has some bare dimers, whose reactions are left out, and can outweigh those that are given."], "members": [{"member": "BuSH [butanethiol]", "note": "BuSH → SBu* + H*, by S–H scission, opening one of the face's Si–Ge bonds. A stretch of its way has no located saddle, and a higher one may lie there. One of its bonds parts where no saddle was located, so its saddle is that of another stage. In r²SCAN+rVV10 that rate is 10^-9.1 s⁻¹.", "r²SCAN+rVV10": 2.29, "rev-vdW-DF2": 2.19, "optB88-vdW": 2.06, "HSE06-D3(BJ)": 2.19, "ωB97M-V": 2.33}, {"member": "SiMe₃(NMe₂) [(dimethylamino)trimethylsilane]", "note": "Ge–H* + SiMe₃(NMe₂) → Ge–SiMe₃* + HNMe₂. In r²SCAN+rVV10 that rate is 10^-8.2 s⁻¹.", "r²SCAN+rVV10": 2.2, "rev-vdW-DF2": 2.12, "optB88-vdW": 2.01, "HSE06-D3(BJ)": 2.02, "ωB97M-V": 2.24}, {"member": "aniline", "note": "aniline → NHPh* + H*, by N–H scission, opening one of the face's Si–Ge bonds. No value is given, since a reaction is crossed far faster than any lasts, so that the rate would rest on what happens next."}], "agreement": {"margin": 0.05, "all methods": {"on_each_member's_sign": {"agree": 2, "disagree": 0}, "on_each_pair's_order": {"agree": 0, "disagree": 0, "too_close_to_tell": 1}}, "rev-vdW-DF2 against r²SCAN+rVV10": {"on_each_member's_sign": {"agree": 2, "disagree": 0}, "on_each_pair's_order": {"agree": 1, "disagree": 0}, "mean_difference": -0.09, "mean_absolute_difference_as_percent_of_the_mean_size": 4.0, "mean_absolute_difference_in_changes_between_members_as_percent_of_their_mean_size": 22.2}, "optB88-vdW against r²SCAN+rVV10": {"on_each_member's_sign": {"agree": 2, "disagree": 0}, "on_each_pair's_order": {"agree": 0, "disagree": 0, "too_close_to_tell": 1}, "mean_difference": -0.21, "mean_absolute_difference_as_percent_of_the_mean_size": 9.4, "mean_absolute_difference_in_changes_between_members_as_percent_of_their_mean_size": 44.4}, "HSE06-D3(BJ) against r²SCAN+rVV10": {"on_each_member's_sign": {"agree": 2, "disagree": 0}, "on_each_pair's_order": {"agree": 1, "disagree": 0}, "mean_difference": -0.14, "mean_absolute_difference_as_percent_of_the_mean_size": 6.2, "mean_absolute_difference_in_changes_between_members_as_percent_of_their_mean_size": 88.9}, "ωB97M-V against r²SCAN+rVV10": {"on_each_member's_sign": {"agree": 2, "disagree": 0}, "on_each_pair's_order": {"agree": 1, "disagree": 0}, "mean_difference": 0.04, "mean_absolute_difference_as_percent_of_the_mean_size": 1.8, "mean_absolute_difference_in_changes_between_members_as_percent_of_their_mean_size": 0.0}}}]}